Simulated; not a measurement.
{"formula": "In2S3", "space_group": "Cmc2_1", "property": "band gap under pressure", "method": {"name": "r²SCAN+rVV10, from cells of slightly less and more volume with the shape and atoms relaxed, at 0 K", "program": "dft", "known_error": "In our tests of r²SCAN on nine mostly stiff crystals without moments, the gap's dE/d ln V was on average 1.0 eV from the measured one and its dE/dP 7 meV per GPa, though a soft crystal's error per GPa can be many times that."}, "notes": ["Its molecules, chains or layers are only weakly bound to one another, so the modulus, and any slope per GPa, is rough.", "The remaining notes are on the crystal's structure and ground state.", "The gap in r²SCAN+rVV10 is typically 20 to 30% too narrow, by our tests."], "caution": "Some of these results are doubtful; see the notes after them.", "structure": {"cell": {"a": 3.947, "b": 18.92, "c": 6.377}, "sites": [["In", "4a", 0, 0.1125, 0], ["In", "4a", 0, 0.3326, 0.0503], ["S", "4a", 0, 0.1019, 0.3769], ["S", "4a", 0, 0.2262, 0.7887], ["S", "4a", 0, 0.4382, 0.3229]], "relaxed_in": "r²SCAN+rVV10", "starting_structure": "a calculated one from the Alexandria database"}, "values": {"gap_slope_with_pressure_meV_per_GPa": -13.2, "gap_slope_with_log_volume_eV": 0.46, "least_direct_gap_slope_with_log_volume_eV": -0.17, "hydrostatic_bulk_modulus_GPa": 34.7}, "measured": ["Measured on In2S3 (I41/amd): bulk modulus 63 GPa (powder, high-pressure X-ray diffraction).", "Measured on In2S3 (I41/amd): bulk modulus 57 GPa (powder, 300 K, synchrotron X-ray diffraction in a diamond anvil cell).", "Measured on In2S3 (spinel, Fd-3m): pressure slope of the gap 76 meV/GPa (298 K, indirect gap, optical absorption)."], "ground_state": {"method": "r²SCAN+rVV10", "program": "dft", "energy_above_hull_meV_per_atom": 20, "band_gap_eV": 1.72, "magnetic_order": "none"}, "notes_on_the_results": {"notes": ["With 2% less and more volume (steps of 0.02 in ln V), and the shape and atoms relaxed, the pressure changes by +0.78 and −0.61 GPa, which is a bulk modulus of 34.7 GPa. Each 1% of volume changes a by 0.10%, b by 0.74% and c by 0.16%.", "The r²SCAN+rVV10 gap changes by −5 meV when squeezed and by +13 meV when stretched, so dE/d ln V is 0.46 eV and dE/dP is −13.2 meV per GPa. The two sides differ, so that slope is rough.", "The least direct gap changes by +7 meV when squeezed and by 0 meV when stretched, so its dE/d ln V is −0.17 eV and its dE/dP is 4.9 meV per GPa. The two sides differ, so that slope is rough.", "A slope of under 1 eV in the volume is within the method's error, so even its sign is unsure.", "The remaining notes are on the crystal's structure and ground state.", "The crystal lies 20 meV per atom above another structure of this formula, a measured one (COD 4000813) in space group I4_1/amd."]}, "run_times": {"this_property": ["r²SCAN+rVV10 relaxation in a fixed cell, 6 runs (10 atoms, 200 k-points): from 10 s (2 steps) to 23 s (6 steps) on 16 vCPUs (AMD EPYC), summing to 97 s.", "r²SCAN+rVV10 single point with band energies, 3 runs (10 atoms, 36 k-points, bands at 66 k-points): 8 to 12 s each on 16 vCPUs (AMD EPYC), summing to 28 s.", "Together these used 33 vCPU-minutes."]}}